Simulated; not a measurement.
{"formula": "Sr3(PO4)2", "space_group": "R-3m", "property": "surface energy and band edges", "of": {"face": "(1 0 -1 1)", "termination": "half a plane of Sr, with Sr at 0.94 Å and O at 1.16 Å beneath it as cut"}, "method": {"name": "r²SCAN on a slab, with HSE06 for the band edges that are marked so", "program": "dft", "known_error": "In our tests on ten faces, ionisation energies were on average 0.4 eV off in HSE06 and 0.8 in r²SCAN, and up to 1.1 and 1.7 too low (MgO), and seven faces' affinities 0.3 and 0.4 eV off on average, and up to 0.9 and 1.2; the surface energy is untested."}, "notes": ["The band edges are the crystal's own, and leave out the face's states in the gap.", "The cut leaves half of one plane on each side, and a face that ends in a whole plane can have very different values.", "The cut breaks 32.8 Sr–O (2.58 to 3.11 Å) bonds per nm², for the two new faces together.", "The slab is bare and stoichiometric. A learned potential (PET-OMat) chose its cut and starting positions, from which r²SCAN relaxed it, with its middle held. A reconstruction may have been missed.", "The remaining notes are on the crystal's structure and ground state.", "The gap in r²SCAN is typically 20 to 30% too narrow, by our tests."], "caution": "Some of these results are doubtful; see the notes after them.", "structure": {"cell": {"a": 5.391, "c": 19.821}, "sites": [["Sr", "3a", 0, 0, 0], ["Sr", "6c", 0, 0, 0.2066], ["P", "6c", 0, 0, 0.4067], ["O", "6c", 0, 0, 0.3294], ["O", "18h", 0.156, 0.844, 0.5668]], "relaxed_in": "r²SCAN", "starting_structure": "a measured one from the Crystallography Open Database", "slab": {"atoms": 130, "thickness_A": 22.7, "surface_cell": {"a": 7.3, "b": 10.56, "gamma": 108.4}}}, "values": {"surface_energy_J_per_m2": 0.88, "ionisation_energy_eV": 4.76, "electron_affinity_eV": -1.69, "ionisation_energy_hse06_eV": 5.56, "electron_affinity_hse06_eV": -1.88, "filled_surface_states_above_valence_top_eV": 0.29, "tensile_surface_stress_averaged_over_directions_N_per_m": 0.6, "outer_atoms_move_out_from_slab_middle_A": {"Sr": -0.49}}, "ground_state": {"method": "r²SCAN", "program": "dft", "energy_above_hull_meV_per_atom": 0, "magnetic_order": "none"}, "notes_on_the_results": {"notes": ["The slab's lowest empty level lies 2.2 eV below the crystal's conduction band. It isn't counted as a state of the face, since it is bound by under 0.7 eV, if at all, and so probably spreads into the vacuum.", "The gap is wider than any in our tests, so the band edges may be off by more than in those."]}, "run_times": {"this_property": ["The learned potential PET-OMat, first guess at the structure, which DFT may not use (13 atoms): 10 s on 4 vCPUs (AMD EPYC).", "The learned potential PET-OMat, screening and relaxations of candidate slabs, 3 runs (at most 128 atoms): from 2.5 min (1 face) to 8.3 min (13 faces) on 16 vCPUs, summing to 14 min.", "r²SCAN relaxation in a fixed cell (26 atoms, 9 k-points, cell with vacuum, 6 steps): 21 s on 4 vCPUs (AMD EPYC).", "r²SCAN relaxation in a fixed cell, 5 runs (cell with vacuum): from 14 s (39 atoms, 9 k-points, 4 steps) to 65 s (130 atoms, 6 k-points, 6 steps) on 16 vCPUs (AMD EPYC), summing to 3.4 min.", "r²SCAN single point, 6 runs: from 7 s (13 atoms, 4×4×4 k-mesh) to 20 s (39 atoms, 16 k-points, cell with vacuum) on 4 vCPUs (AMD EPYC), summing to 84 s.", "r²SCAN single point, 6 runs (cell with vacuum): from 14 s (52 atoms, 6 k-points) to 49 s (130 atoms, 6 k-points) on 16 vCPUs (AMD EPYC), summing to 2.8 min.", "r²SCAN single point with band energies, 3 runs (cell with vacuum): from 15 s (39 atoms, 16 k-points, bands at 12 k-points) to 2.3 min (130 atoms, 6 k-points, bands at 17 k-points) on 16 vCPUs (AMD EPYC), summing to 3.7 min.", "r²SCAN single point with band energies, 2 runs (13 atoms, bands at 1 k-point): 6 s (36 k-points) and 7 s (50 k-points) on 4 vCPUs (AMD EPYC).", "HSE06 single point with band energies (13 atoms, 36 k-points, bands at 3 k-points): 14 s on 16 vCPUs (AMD EPYC).", "HSE06 single point, 3 runs (cell with vacuum): from 81 s (26 atoms, 9 k-points) to 2.3 h (78 atoms, 4 k-points) on 16 vCPUs (AMD EPYC), summing to 2.5 h.", "Together these used 47 vCPU-hours.", "These runs were for 3 cuts of its faces together."]}}